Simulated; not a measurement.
{"property": "capture of carriers at a defect's level", "host": "SiGe, ordered as zinc blende (the real alloy is random)", "formula": "SiGe", "space_group": "F-43m", "defect": "an interstitial H next to an interstitial O", "symbol": "H_i–O_i", "level": "(+1/0)", "method": "Every value is calculated by DFT, and not measured, in our plane-wave PAW DFT code. Each is under its method's name: the screened hybrid HSE06; DD-r²SCAN, which is r²SCAN with a share of 1/ε∞ = 0.081 of unscreened exact exchange; the middle-range hybrid HISS; or plain r²SCAN, whose gap is too narrow. The cell has 216 sites, on r²SCAN's lattice, with a shifted 2×2×2 k-mesh and smooth cutoffs centred on 510 eV (HSE06 and HISS) and 540 eV (DD-r²SCAN and r²SCAN). The defect's runs and the band edges take large frozen cores for Ge. Each charge's start came from a search of many sites, shapes and spins in r²SCAN and HSE06, on an earlier build. HSE06 relaxed those starts. To find two states that a downhill path joins, one charge's structure is then given the other charge and relaxed. Each method relaxed both states at those spins, and followed each along the line through the minima, with closed shells kept unpolarised. Lower electronic states were searched for at both minima's structures, and not at the other points. The points take a looser SCF tolerance than the default, which moved a test's energy by under 0.2 meV. Where the carrier leaves its orbital on the defect, the difference of the two curves is extended as a straight line. Levels have Kumagai and Oba's correction (Phys. Rev. B 89, 195205), and count from that method's own band edges. Cross-sections follow Alkauskas, Yan and Van de Walle (Phys. Rev. B 90, 075202), on each method's anharmonic curves. All take HSE06's electron–phonon coupling with the bands within 26 meV of the edge, uncorrected for the cell's charge, and a point charge's Sommerfeld factor at HSE06's harmonic mean mass. That analysis is by our own code. There is no spin–orbit coupling, dispersion term, vibrational entropy or narrowing of the gap by vibrations.", "lab_check": {"result": "This kind missed most of the marks that were set before it was compared with measurements. Only its levels passed. The figures are HSE06's, mostly for Si, Ge and GaN, and no gate oxide or silicon nitride was checked.", "levels": "Passed in HSE06 and DD-r²SCAN, and missed in the other two. 55 of 57 were found, and missed by 0.13 eV on average (10% of the gap), and by up to 0.67. DD-r²SCAN's missed by 0.13, HISS's by 0.18 and r²SCAN's by 0.28. Differences within a host missed by 0.14 eV, which is 90% of their mean size, though those over 0.2 eV had the right sign in 93% of pairs. The only three in oxides (Ga₂O₃ and ZnO) were all about 0.4 eV too shallow (34 to 71% of their depth). HSE06's gaps of GaN and AlN are 8% too narrow, and the other hybrids' 5 to 16% too wide. Oxides' gaps may be further off.", "relaxation_energies": "Missed. 20 were too large by 0.17 eV on average (53% of the measured mean), as an offset and not a factor, and the other hybrids' were larger still. In GaN about 0.07 eV of that comes from how the measured ones are defined. Changes within a host were good to 28%, and those over 0.1 eV had the right sign in 96% of pairs. Ten phonon energies were 37% too low, largely as they leave out the ions beyond the cell.", "light": "Missed. All 16 energies were too low, by 0.45 eV on average (17%; DD-r²SCAN's missed by 12% and HISS's by 11%) and by up to 1.3 in ZnO, though changes over 0.2 eV within a host all had the right sign. Ten widths in GaN were within 11% on average, but their order was unreliable.", "cross_sections": "Missed badly. 30 of 44 got a value. The 16 that release under three times their relaxation energy were off by a median factor of 10, and by up to 10⁵. The other 14 were off by a median factor of about 6,000, and by up to 10¹⁰ or more, nearly all too low, as were all 7 at attractive centres.", "barriers": "Missed. The cross-sections' own had a value for only 11, which missed by 0.02 eV on average, or as much as their size. Of the 16 classical barriers on the curves, 8 were under 0.1 eV, and the rest were 0.12 to 2.3 eV. So a high barrier or a small cross-section here doesn't show that the real capture is slow."}, "known_error": "A random sample, of 69 levels of 25 defects, was repeated in HSE06 in a cell about twice as large, at one k-point. In gaps over 2 eV the levels moved by 0.3% of the gap on average, the relaxation energies by 1.5% of their mean and the barriers by 5% of theirs. In narrower gaps those were 1.3%, 7% and 27%, the last mostly in a few cases. Cross-sections typically moved under twofold, but at worst by over 10⁵ (in Ge). By the later, fuller set of those repeats, about one in nine distances between the minima, and one in seven Huang–Rhys factors, moved by 10% or more. Searching 26 crossings in all coordinates changed their barriers by about 20% of their mean, and lowered 5 by over 0.1 eV. In a small cell, VASP's HSE06 repeated 172 sums of the two relaxation energies to 0.3% of their mean in the wider gaps, and to 0.5% in the narrower. In one more it ended in another electronic state, and was 55% higher. A barrier that rests on an extended curve is rough. Searching 61 defects again, with three times the random moves, found a lower state at 7 of their 183 stable charges (4%).", "definitions": "Q is the mass-weighted distance along the straight line from the higher charge's minimum (x = 0) to the lower's (x = 1). A charge's relaxation energy is its energy at the other's structure above its own minimum. Its phonon energy is from the cell's curvature along Q about that minimum, and its Huang–Rhys factor counts the phonons in its relaxation. A barrier on the curves is the least classical energy at which the two states meet, with the carrier at its band's edge. Tunnelling or a crossing off the line can make a real activation energy far lower, and a repulsive centre's field adds to it. Marcus's is (released − λ)²/4λ, for the mean relaxation energy λ, where the two are within twofold. A capture is inverted if it releases more than the final charge's relaxation energy. Light's energies are vertical ones, between the level and that band's edge. They're given where they lie in the gap and both charges keep the carrier on the defect, and don't show that it glows. A width is at half height, for a Gaussian. It takes one vibration along the line for all those in the cell, and so is narrower than they would give wherever soft and stiff ones both take part. A cross-section is for direct capture by many phonons alone, into one final structure, and is the coefficient over √(3kT/m), with the density-of-states mass. It leaves out capture through excited or hydrogen-like states, other vibrations, Auger capture and light, so a real one can be far larger. The carrier is taken to be in its band, though many oxides trap holes by themselves. A host's atom between the sites, with an empty site beside it, has sometimes just swung aside by about 1 Å, with its bonds whole. A small v is a vacancy.", "notes_with_values_in_HSE06_unless_they_name_another_method": ["Some of these results are doubtful; see the notes after them."], "band_gap_eV": {"HSE06": 1.09, "DD-r²SCAN": 1.1, "HISS": 1.35, "r²SCAN": 0.77}, "level_above_valence_band_eV": {"HSE06": 1.1, "DD-r²SCAN": 1.04, "HISS": 1.36, "r²SCAN": 0.79}, "distance_between_the_minima_u½Å": {"HSE06": 0.81, "DD-r²SCAN": 0.96, "HISS": 0.67, "r²SCAN": 0.63}, "longest_move_of_an_atom_Å": {"HSE06": 0.06, "DD-r²SCAN": 0.07, "HISS": 0.04, "r²SCAN": 0.04}, "states": [{"charge": 1, "net_spin_μB": 0, "structure_in_HSE06": "One O lies between the sites, with 1 H at 0.97 Å, 1 Si at 1.73 Å and 1 Ge at 1.94 Å. One H lies between the sites, with 1 O at 0.97 Å, 2 Si at 2.24 to 2.62 Å and 3 Ge at 2.37 to 2.67 Å. Those two atoms are 0.97 Å apart. Of the host's other atoms, these have drawn apart: Ge–Si from 2.40 to 3.51 Å.", "relaxation_energy_eV": {"HSE06": 0.03, "DD-r²SCAN": 0.04, "HISS": 0.02, "r²SCAN": 0.02}, "phonon_energy_meV": {"HSE06": 18, "DD-r²SCAN": 18, "HISS": 19, "r²SCAN": 19}, "Huang_Rhys_factor": {"HSE06": 1.4, "DD-r²SCAN": 2.0, "HISS": 1.0, "r²SCAN": 0.87}}, {"charge": 0, "net_spin_μB": 1, "structure_in_HSE06": "One O lies between the sites, with 1 H at 0.97 Å, 1 Si at 1.73 Å and 1 Ge at 1.97 Å. One H lies between the sites, with 1 O at 0.97 Å, 2 Si at 2.23 to 2.59 Å and 2 Ge at 2.38 to 2.58 Å. Those two atoms are 0.97 Å apart. Of the host's other atoms, these have drawn apart: Ge–Si from 2.40 to 3.56 Å.", "relaxation_energy_eV": {"HSE06": 0.01, "DD-r²SCAN": 0.02, "HISS": 0.01, "r²SCAN": 0.01}, "phonon_energy_meV": {"HSE06": 13, "DD-r²SCAN": 12, "HISS": 15, "r²SCAN": 16}, "Huang_Rhys_factor": {"HSE06": 1.2, "DD-r²SCAN": 1.5, "HISS": 0.88, "r²SCAN": 0.77}}], "electron_capture": {"reaction": "H_i–O_i(+1) + e⁻ → H_i–O_i(0)", "centre": "attractive", "energy_released_eV": {"HSE06": 0.0, "DD-r²SCAN": 0.05, "HISS": -0.01, "r²SCAN": -0.01}, "barrier_rests_on_an_extended_curve_in": "DD-r²SCAN", "barrier_on_the_curves_eV": {"HSE06": 0.01, "DD-r²SCAN": 0.03, "HISS": 0.01, "r²SCAN": 0.01}, "Marcus's_barrier_eV": {"HSE06": 0.01, "DD-r²SCAN": 0.01, "HISS": 0.01, "r²SCAN": 0.01}, "absorbed_light_that_frees_the_carrier_eV": {"DD-r²SCAN": 0.09}, "no_cross_section": "The coupling's run didn't finish."}, "hole_capture": {"reaction": "H_i–O_i(0) + h⁺ → H_i–O_i(+1)", "centre": "neutral", "energy_released_eV": {"HSE06": 1.1, "DD-r²SCAN": 1.04, "HISS": 1.36, "r²SCAN": 0.79}, "barrier_rests_on_an_extended_curve_in": "HSE06, DD-r²SCAN, HISS and r²SCAN", "barrier_on_the_curves_eV": {"HSE06": "over 2.5", "DD-r²SCAN": "1.3 to over 2.5, by where the extension begins", "HISS": "over 2.5", "r²SCAN": "1.8 to over 2.5, by where the extension begins"}, "Marcus's_barrier_eV": {"HSE06": "over 2.5", "DD-r²SCAN": "over 2.5", "HISS": "over 2.5", "r²SCAN": "over 2.5"}, "emitted_light_eV": {"HSE06": 1.07, "DD-r²SCAN": 1.01, "HISS": 1.34, "r²SCAN": 0.77}, "its_width_at_0_K_eV": {"HSE06": 0.06, "DD-r²SCAN": 0.07, "HISS": 0.05, "r²SCAN": 0.04}, "absorbed_light_that_frees_the_carrier_eV": {"DD-r²SCAN": 1.06}, "no_cross_section": "The coupling's run didn't finish."}, "agreement_between_methods": {"the_level_lies": {"outside the gap": "HSE06, HISS and r²SCAN", "in the gap's upper half": "DD-r²SCAN"}, "the_lower_barrier_on_the_curves_is": {"the electron's": "HSE06 and HISS"}, "the_electron's_capture_is": {"not inverted": "HSE06, HISS and r²SCAN", "inverted": "DD-r²SCAN"}, "the_hole's_capture_is": {"inverted": "HSE06, DD-r²SCAN, HISS and r²SCAN"}, "range_of_λ_among_the_hybrids_as_percent_of_its_mean": 53}, "atoms_in_HSE06": {"orbital_that_takes_the_carrier": "By Löwdin's projections at x = 0.5 and one k-point, which can make like atoms differ, it has 9% on Ge1 (mostly p), and 30% on the half of the atoms that is furthest from the defect.", "bonds_and_near_distances_that_change_most_Å_from_+1_to_0": ["Ge1–O1 1.936 → 1.966", "Ge3–Si2 2.434 → 2.421", "Si2–Ge5 2.412 → 2.402", "Ge4–Si4 2.413 → 2.405", "Ge6–Si4 2.405 → 2.397", "Ge2–Si3 2.432 → 2.424"], "columns": "atom | place at x = 0, in Å from the defect's middle | move to x = 1, in Å | moments at x = 0 and 1, in μB", "nearest_atoms": ["O1 | 0.36 0.00 -0.33 | 0.00 0.00 -0.04 | 0.00 0.01", "H1 | -0.36 0.00 0.33 | 0.00 -0.01 -0.04 | 0.00 0.01", "Si1 | 1.69 0.91 0.31 | -0.01 -0.01 -0.01 | 0.00 0.04", "Ge1 | -0.29 -1.14 -1.75 | -0.03 -0.03 -0.04 | 0.00 0.08", "Ge2 | 0.12 2.20 1.56 | -0.01 -0.01 -0.01 | 0.00 0.01", "Si2 | -1.48 -2.34 -0.05 | 0.00 0.01 0.02 | 0.00 0.04", "Ge3 | -2.70 -0.77 1.35 | 0.00 -0.01 0.01 | 0.00 0.01", "Si3 | -1.29 0.63 2.77 | -0.01 0.00 0.00 | 0.00 0.01", "Si4 | -1.43 0.60 -2.90 | 0.00 0.01 0.00 | 0.00 0.03", "Ge4 | -2.69 1.98 -1.37 | 0.00 0.00 -0.01 | 0.00 0.01", "Ge5 | 0.06 -3.55 1.36 | -0.01 0.00 0.01 | 0.00 0.01", "Ge6 | 0.06 1.99 -4.17 | 0.00 0.00 0.00 | 0.00 0.01"]}, "curves_in_HSE06": {"columns": "x | Q in u½Å | the cell's energy in eV above its own minimum, of H_i–O_i(+1) | of H_i–O_i(0). Brackets mark a point that the curve leaves out, as one charge's electrons are changing their state there or before it, and a dash one that wasn't obtained.", "points": ["-9.60 | -7.77 | 2.600 | (2.679)", "-7.12 | -5.76 | 1.407 | (1.487)", "-4.74 | -3.84 | 0.610 | (0.685)", "-2.34 | -1.89 | 0.144 | (0.203)", "0.00 | 0.00 | 0.000 | 0.015", "0.25 | 0.20 | 0.002 | 0.008", "0.50 | 0.40 | 0.006 | 0.004", "0.75 | 0.61 | 0.014 | 0.001", "1.00 | 0.81 | 0.025 | 0.000", "4.17 | 3.37 | (0.426) | 0.130", "7.65 | 6.19 | (1.377) | 0.656", "10.39 | 8.41 | – | 1.412", "13.41 | 10.85 | – | 2.593"]}, "host_crystal": {"primitive_cell_Å": ["2.7734 -2.7734 0.0000", "-2.7734 0.0000 -2.7734", "2.7734 2.7734 0.0000"], "supercell_matrix": [[3, 6, 3], [3, 0, 3], [3, 0, -3]], "nearest_image_Å": 16.6, "means_over_directions_in_HSE06": {"optical_permittivity": 12.37, "static_permittivity": 12.4}, "masses_of_one_band_and_valley_in_HSE06": {"electron": {"density_of_states": 0.33, "harmonic_mean": 0.26}, "hole": {"density_of_states": 0.46, "harmonic_mean": 0.16}}}, "notes_on_the_results": {"notes_with_values_in_HSE06_unless_they_name_another_method": ["This H_i–O_i(0) lies 0.21 eV above the lowest that was found at that charge, and so is metastable. The level between the two charges' lowest states is at 0.88 eV from the valence band's edge.", "H_i–O_i(0) is never the lowest charge (a negative U), by at least 0.21 eV: +1 and -1 are equal at 0.68 eV from the valence band's edge.", "In HSE06, HISS and r²SCAN the level lies outside the gap, so one of the two charges would give up its carrier to a band.", "In HSE06, DD-r²SCAN, HISS and r²SCAN the carrier's orbital reaches across much of the cell, so its values may depend on the cell's size."]}, "run_times": ["HSE06 relaxation and search for lower electronic states in our DFT code, 4 runs (218 atoms): 50 to 82 s each on one H100.", "HSE06 in our DFT code: both charges' relaxations, the points of both curves, and the searches for lower electronic states (218 atoms): 653 s on one H100.", "HSE06 relaxation of the perfect supercell, and band edges in the primitive cell, in our DFT code (216 atoms): 23 s on one H200.", "DD-r²SCAN in our DFT code: both charges' relaxations, the points of both curves, and the searches for lower electronic states (218 atoms): 925 s on one H100.", "DD-r²SCAN relaxation of the perfect supercell, and band edges in the primitive cell, in our DFT code (216 atoms): 26 s on one H100.", "HISS in our DFT code: both charges' relaxations, the points of both curves, and the searches for lower electronic states (218 atoms): 735 s on one H100.", "HISS relaxation of the perfect supercell, and band edges in the primitive cell, in our DFT code (216 atoms): 33 s on one H100.", "r²SCAN in our DFT code: both charges' relaxations, the points of both curves, and the searches for lower electronic states (218 atoms): 3,266 s on 32 vCPUs (AMD EPYC).", "r²SCAN relaxation of the perfect supercell, and band edges in the primitive cell, in our DFT code (216 atoms): 223 s on 32 vCPUs (Intel Xeon)."]}